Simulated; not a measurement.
{"material": "amorphous Al₆₀Si₄₀ oxide", "family": "silicate glasses and oxynitrides", "design": {"base": "Si", "second": "Al", "second_percent": 60, "third": null, "third_percent": 0, "fourth": null, "fourth_percent": 0, "nitrogen": 0}, "nominal_atomic_percent": {"Al": 22.22, "O": 62.96, "Si": 14.81}, "method": "One cell of this glass, which learned potentials quenched from the melt and DFT then relaxed. One cell's values scatter about the glass's. Springs kept the hot anions from pairing. So fast a quench leaves more disorder than a real glass has, and the composition may really crystallise or unmix. VASP then calculated the cells in r²SCAN+rVV10 at one k-point, without spin. A cell counts as relaxed if no force is over 0.15 eV/Å. A learned potential proposes how the ions follow a strain or a field, and directions in which it slides are pinned. That can leave one cell's modulus a fifth too high. The moduli are Voigt's averages, an upper bound. Neighbours are counted within 1.32 times the cation's usual distance to its three nearest anions, and their means are over the cations. The mean bond length averages each kind of bond's median. The formation energy is from the elements' crystals and molecules, whose runs had their own cutoff and k-meshes, with no correction. The electrons' responses are plain r²SCAN's. The spectrum is of independent electrons on a finer mesh, with the empty bands raised by HSE06's shift. Tauc's line is fitted where α is 30,000 to 200,000 per cm, and no gap is given where it ends well below the cells' lowest transitions. The index is at 633 nm, from ε∞ in a finite field, with that spectrum's dispersion.", "check_against_measurements": {"summary": "Against measurements on dense films and bulk glasses of oxides and oxynitrides, this method's mean error, and its root-mean-square error in a change, were: density 1% low and 5% (45 cases); Young's modulus 18% low and 21% (29 cases); index 1% high and 3% (34 cases); dielectric constant κ 3% low and 37% (76 cases); Tauc gap 13% low and 23% (31 cases, and 1 with no value). Over amorphous materials of all sorts, they were 1% high and 2% for 50 bond lengths, and 1% high and 13% for 53 coordination numbers. No formation energy or thermal conductivity was compared.", "properties": {"density": {"bar": "met", "least_change_taken_as_resolved": "12%"}, "Young's modulus": {"bar": "missed, with an error in a change of 21% (23% among films), against a bar of 11% and 64% for predicting no change", "least_change_taken_as_resolved": "26%"}, "refractive index": {"bar": "missed, with an error in a change of 4.1% among films, against a bar of 3.5% and 19% for predicting no change", "least_change_taken_as_resolved": "7%"}, "dielectric constant κ": {"bar": "missed, with an error in a change of 37% (45% among films), against a bar of 15% and 90% for predicting no change", "least_change_taken_as_resolved": "45%"}, "Tauc gap": {"bar": "missed, with an error in a change of 23%, against a bar of 9% and 39% for predicting no change", "least_change_taken_as_resolved": "26%"}, "mean bond length": {"bar": "missed, with an error in a change of 2.7% among films, against a bar of 2% and 22% for predicting no change", "least_change_taken_as_resolved": "4%"}, "mean coordination number": {"bar": "missed, with an error in a change of 13% (15% among films), against a bar of 10% and 69% for predicting no change", "least_change_taken_as_resolved": "17%"}}}, "atoms_in_the_cell": {"Al": 22, "O": 63, "Si": 15}, "density_g_per_cm3": 2.634, "youngs_modulus_gpa": 91.891, "mean_coordination": 4.27, "mean_bond_length_angstrom": 1.73, "formation_energy_ev_per_atom": -3.066, "static_dielectric_constant": 6.146, "refractive_index": 1.563, "tauc_gap_ev": 6.051, "bulk_modulus_gpa": 58.175, "shear_modulus_gpa": 37.151, "electronic_dielectric_constant": 2.411, "hse06_gap_between_levels_at_gamma_ev": 4.965, "failures": [], "structure_from_the_learned_potential": {"cubic_cell_side_angstrom": 10.881, "positions_angstrom": {"Al": [[6.912, 2.563, 3.135], [1.234, 3.869, 9.52], [4.163, 5.536, 0.75], [5.883, 2.586, 5.638], [3.668, 9.1, 8.017], [0.953, 5.184, 1.344], [5.482, 10.819, 9.645], [8.843, 10.058, 6.981], [0.654, 0.319, 3.012], [10.728, 0.702, 9.448], [0.69, 1.951, 5.686], [0.759, 10.077, 7.456], [2.453, 7.087, 10.358], [9.907, 7.409, 0.056], [10.493, 3.319, 3.279], [4.713, 0.935, 1.27], [1.477, 9.528, 10.477], [5.485, 8.481, 0.311], [9.248, 4.279, 10.59], [3.103, 9.576, 2.575], [10.012, 3.471, 7.856], [2.523, 10.374, 5.482]], "O": [[4.323, 7.14, 0.024], [8.492, 0.467, 1.074], [4.179, 10.838, 5.387], [10.619, 7.371, 4.721], [8.723, 6.213, 3.294], [10.647, 10.506, 10.854], [1.962, 10.267, 3.794], [8.924, 4.607, 8.735], [2.904, 3.128, 8.618], [2.429, 5.801, 0.775], [3.597, 2.193, 1.939], [10.783, 2.486, 9.17], [2.99, 5.05, 6.807], [9.982, 2.574, 6.32], [6.951, 0.863, 9.847], [6.12, 1.284, 4.33], [7.485, 9.09, 7.341], [1.093, 1.258, 1.611], [0.111, 4.639, 10.709], [9.55, 7.112, 9.267], [1.056, 6.904, 6.928], [7.115, 6.64, 8.27], [5.949, 6.555, 4.012], [9.333, 6.377, 6.793], [4.45, 1.563, 10.387], [10.644, 4.717, 4.337], [4.466, 10.814, 2.787], [1.333, 10.694, 9.034], [6.191, 7.974, 1.826], [10.226, 10.197, 2.618], [4.946, 7.981, 7.554], [0.255, 1.814, 4.0], [9.892, 0.064, 8.075], [0.15, 6.396, 2.264], [8.288, 2.879, 10.803], [1.249, 3.702, 2.294], [9.028, 8.659, 0.834], [10.332, 8.927, 6.786], [6.295, 8.84, 9.648], [6.407, 1.813, 1.559], [4.504, 5.1, 2.373], [2.122, 2.761, 6.056], [1.063, 0.343, 6.132], [0.618, 4.428, 7.818], [9.508, 3.983, 1.964], [8.539, 2.486, 3.967], [0.766, 7.82, 10.777], [8.725, 0.301, 5.636], [6.089, 9.329, 4.176], [5.888, 3.74, 4.243], [2.318, 9.277, 6.835], [4.68, 2.952, 6.74], [7.019, 4.523, 2.338], [5.095, 10.244, 0.427], [2.109, 5.728, 9.176], [4.47, 10.592, 8.315], [2.376, 9.745, 1.063], [4.555, 4.258, 10.487], [3.93, 8.19, 3.208], [7.434, 2.55, 6.38], [2.223, 3.011, 10.836], [2.691, 8.56, 9.413], [8.692, 5.834, 0.542]], "Si": [[2.088, 2.479, 1.563], [5.749, 5.115, 3.324], [7.546, 1.51, 0.285], [10.52, 7.38, 6.319], [9.556, 10.127, 1.17], [8.613, 1.88, 5.528], [1.729, 5.651, 7.609], [3.21, 3.441, 6.98], [5.544, 8.018, 3.299], [10.32, 6.174, 3.701], [8.665, 6.246, 8.285], [3.76, 2.958, 10.07], [6.425, 8.157, 8.146], [5.26, 10.732, 4.22], [8.464, 5.235, 2.054]]}}, "structure_relaxed_by_dft": {"cubic_cell_side_angstrom": 10.844, "positions_angstrom": {"Al": [[6.895, 2.572, 3.114], [1.233, 3.865, 9.488], [4.165, 5.515, 0.742], [5.88, 2.581, 5.634], [3.65, 9.067, 7.983], [0.951, 5.17, 1.341], [5.453, 10.768, 9.613], [8.813, 10.027, 6.953], [0.645, 0.311, 3.003], [10.684, 0.701, 9.435], [0.711, 1.955, 5.653], [0.75, 10.049, 7.435], [2.448, 7.06, 10.324], [9.87, 7.375, 0.046], [10.414, 3.304, 3.273], [4.694, 0.931, 1.274], [1.469, 9.491, 10.443], [5.474, 8.447, 0.315], [9.222, 4.255, 10.561], [3.099, 9.545, 2.573], [9.978, 3.448, 7.832], [2.516, 10.34, 5.47]], "O": [[4.319, 7.113, 0.017], [8.44, 0.45, 1.088], [4.175, 10.794, 5.375], [10.585, 7.376, 4.689], [8.672, 6.22, 3.268], [10.599, 10.455, 10.827], [1.96, 10.238, 3.784], [8.894, 4.586, 8.701], [2.888, 3.119, 8.59], [2.431, 5.774, 0.772], [3.581, 2.184, 1.953], [10.749, 2.48, 9.156], [2.998, 5.04, 6.779], [9.972, 2.563, 6.295], [6.918, 0.852, 9.801], [6.122, 1.287, 4.317], [7.46, 9.05, 7.302], [1.08, 1.246, 1.593], [0.112, 4.64, 10.672], [9.53, 7.092, 9.215], [1.045, 6.881, 6.898], [7.077, 6.605, 8.259], [5.935, 6.534, 4.034], [9.283, 6.359, 6.748], [4.417, 1.535, 10.358], [10.579, 4.713, 4.318], [4.463, 10.777, 2.785], [1.325, 10.661, 9.013], [6.182, 7.924, 1.825], [10.178, 10.147, 2.629], [4.918, 7.946, 7.503], [0.25, 1.807, 3.979], [9.847, 0.075, 8.056], [0.129, 6.385, 2.234], [8.271, 2.852, 10.754], [1.225, 3.691, 2.294], [8.975, 8.609, 0.831], [10.291, 8.906, 6.768], [6.258, 8.815, 9.604], [6.377, 1.815, 1.547], [4.485, 5.093, 2.374], [2.15, 2.754, 6.007], [1.063, 0.35, 6.116], [0.618, 4.405, 7.778], [9.462, 3.975, 1.934], [8.537, 2.499, 3.94], [0.762, 7.789, 10.737], [8.702, 0.297, 5.602], [6.109, 9.302, 4.164], [5.867, 3.728, 4.247], [2.3, 9.239, 6.813], [4.694, 2.931, 6.755], [6.986, 4.501, 2.338], [5.087, 10.201, 0.438], [2.102, 5.704, 9.144], [4.447, 10.559, 8.277], [2.369, 9.712, 1.064], [4.563, 4.231, 10.456], [3.93, 8.171, 3.224], [7.439, 2.562, 6.364], [2.22, 3.012, 10.808], [2.688, 8.53, 9.382], [8.646, 5.819, 0.516]], "Si": [[2.073, 2.474, 1.567], [5.722, 5.1, 3.336], [7.512, 1.496, 0.281], [10.477, 7.364, 6.288], [9.506, 10.073, 1.18], [8.607, 1.878, 5.503], [1.728, 5.632, 7.573], [3.221, 3.43, 6.956], [5.546, 7.988, 3.305], [10.27, 6.173, 3.679], [8.633, 6.218, 8.249], [3.75, 2.941, 10.034], [6.395, 8.122, 8.105], [5.266, 10.698, 4.214], [8.42, 5.233, 2.033]]}}, "run_times": ["melt and quench on the learned potential PET-MAD-S 1.6 (with VASP's single points, to correct its pressure), 4 runs (100 atoms): 6,080 to 8,054 s each on 4 vCPUs (AMD EPYC).", "r²SCAN+rVV10 relaxation in VASP, 6 runs (97 to 100 atoms): 155 to 364 s each on 16 vCPUs (AMD EPYC, Intel Xeon).", "r²SCAN response to a field in VASP, 4 runs (97 to 100 atoms): 439 to 1,642 s each on 16 vCPUs (AMD EPYC, Intel Xeon).", "r²SCAN+rVV10 force constants in VASP, 4 runs (97 to 100 atoms): 349 to 733 s each on 16 vCPUs (AMD EPYC).", "r²SCAN+rVV10 elastic constants in VASP, 6 runs (97 to 100 atoms): 532 to 925 s each on 16 vCPUs (AMD EPYC, Intel Xeon).", "HSE06 levels in VASP, 4 runs (97 to 100 atoms): 79 to 118 s each on 16 vCPUs (AMD EPYC, Intel Xeon).", "r²SCAN optical spectrum in VASP, 4 runs (97 to 100 atoms): 299 to 485 s each on 16 vCPUs (AMD EPYC).", "melt and quench on the learned potential PET-MAD-S 1.6, 2 runs (97 atoms): 4,345 to 4,425 s each on 4 vCPUs (Intel Xeon)."]}